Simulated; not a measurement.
{"series": "Scattering at RhSi(010), with one point defect in a cell", "what_changes": "the defect", "about": "These values are gathered from the members' own records, and the series may have further members that aren't given here. A pair of members is compared in the methods that have both. The methods disagree on it if two put it in opposite orders, each by more than any stated margin, and it's otherwise too close to tell if one is within that margin. Signs are counted likewise. A percentage is null where the mean size is within the margin. Agreement between methods doesn't show that they're right.", "quantities": [{"quantity": "drift_lost", "methods_and_checks": ["Plane-wave PAW DFT in the DFT code gave the probabilities with which the face reflects each Bloch state at the Fermi level of a half-infinite crystal into each other one. Boltzmann's equation then gave what that costs a current along the face, with the crystal's own band velocities and one mean free path for all states. Nothing is fitted. Structures were relaxed in r²SCAN (with rVV10 under a sheet), in cells about 1 nm wide, but for steps and ordered layers. A learned potential first relaxed any defects and roughness, and annealed or melted any cover that was laid at random, which may have ordered. All methods share those structures. Faces and their endings were chosen by their geometry, and not by their energies. drift_lost is 0 for a face that keeps every electron's velocity along it, and 1 for a diffuse one, and it passes 1 where electrons are turned back. One minus it is the specularity that gives a thick film the same resistivity under Fuchs' boundary condition on this crystal's own Fermi surface. That isn't the one that the free-electron formula would fit, nor the share that keeps its wavevector. The added resistivity times the thickness is for one such face on a film that is much thicker than the mean free path, and doesn't depend on that path. Both are means over the current's directions in the face, unless one is named. A point defect's cross-section is the rise in drift_lost over the flat bare face's, times the area for each defect. The atoms are frozen. Left out are roughness on scales beyond the cell, any conduction by surface states or by a covering layer itself, collisions while an electron lingers at the face, and a thin film's own quantised bands. This method missed its lab check. The main method differed from 14 measured rises in resistivity of thin single-crystal films, of 6 elemental metals, by a factor of 1.8 on average (all too low), with a guessed roughness or cover and the other face diffuse. In the one magnet it was over fourfold too low. It differed from 12 measured effects of covering or roughening a face by a factor of 2.0 on average, and on differences between one metal's covers did hardly better than predicting none. Nearly all of those measurements are from one laboratory. No compound has a firm check. Earlier calculations of scattering at faces missed too. For adsorbates in eight small cells, a cutoff of 570 eV, a thicker slab and a denser self-consistent mesh each moved drift_lost by at most 1.5%, four times the summed k-points by at most 3% (but one bare face's by 7%), and a deeper and finer relaxation by at most 6%. Cells 1.5 times as wide moved it by at most 3% for four rough faces and by +13% for an oxidised one, and raised four lone adsorbates' cross-sections by 0 to 23%. A smearing of 0.2 eV can itself change a face's reflections. Quantum wave packets, in tight-binding models fitted to DFT, were run on wide unrelaxed films 4 to 10 nm thick, with a lifetime of 15 fs. Their rise over the bulk's resistivity was the following multiple of this model's for the same finite film: 1.07 to 1.4 for rough Cu(111) and Cu(100), 1.4 to 1.6 for rough Rh(111), 1.6 to 2.4 for rough Mo(100), 0.8 to 0.9 for flat Cu(111), 1.2 to 1.3 for flat Rh(111), and 1.6 to 1.9 for flat Mo(100). On flat Cu(100) they gave a rise of 2 to 4%, where this model gives under 0.5%."], "members": [{"member": "flat and bare", "r²SCAN": 0.73, "PBEsol": 0.733, "LAK": 0.698}, {"member": "one adsorbed C in the cell", "note": "It has one in each 141 Å².", "r²SCAN": 0.881, "PBEsol": 0.9, "LAK": 0.832}, {"member": "one adsorbed Cl in the cell", "note": "It has one in each 141 Å².", "r²SCAN": 0.73, "PBEsol": 0.744, "LAK": 0.702}, {"member": "one adsorbed F in the cell", "note": "It has one in each 141 Å².", "r²SCAN": 0.723, "PBEsol": 0.751, "LAK": 0.688}, {"member": "one adsorbed H in the cell", "note": "It has one in each 141 Å².", "r²SCAN": 0.769, "PBEsol": 0.776, "LAK": 0.733}, {"member": "one adsorbed N in the cell", "note": "It has one in each 141 Å².", "r²SCAN": 0.865, "PBEsol": 0.869, "LAK": 0.84}, {"member": "one adsorbed O in the cell", "note": "It has one in each 141 Å².", "r²SCAN": 0.859, "PBEsol": 0.851, "LAK": 0.828}], "agreement": {"margin": 0.02, "all methods": {"on_each_member's_sign": {"agree": 7, "disagree": 0}, "on_each_pair's_order": {"agree": 15, "disagree": 0, "too_close_to_tell": 6}}, "PBEsol against r²SCAN": {"on_each_member's_sign": {"agree": 7, "disagree": 0}, "on_each_pair's_order": {"agree": 16, "disagree": 0, "too_close_to_tell": 5}, "mean_difference": 0.00957, "mean_absolute_difference_as_percent_of_the_mean_size": 1.5, "mean_absolute_difference_in_changes_between_members_as_percent_of_their_mean_size": 17.2}, "LAK against r²SCAN": {"on_each_member's_sign": {"agree": 7, "disagree": 0}, "on_each_pair's_order": {"agree": 15, "disagree": 0, "too_close_to_tell": 6}, "mean_difference": -0.0337, "mean_absolute_difference_as_percent_of_the_mean_size": 4.2, "mean_absolute_difference_in_changes_between_members_as_percent_of_their_mean_size": 10.5}}}]}